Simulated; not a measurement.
{"material": "R-3m PdCoO₂(0001) on Pm-3m YbPd(111)", "family": "joints between two conductors", "design": {"substrate": "YbPd", "film": "PdCoO2", "fit": 1}, "method": "One abrupt interface between two stoichiometric slabs in vacuum, at 0 K, with the film strained to the substrate. Indices are on the axes of each space group's standard setting. Each crystal was relaxed beforehand in r²SCAN+rVV10 in VASP. The learned potential PET-MAD ranked its faces and endings, and with D3 chose the arrangement, and but for magnetic metals and some other magnets set the film's thinning and inner displacements and each slab's far face, which DFT holds as they are. r²SCAN+rVV10 in our DFT code (PAW, 480 eV, dipole correction) relaxed up to 6 Å on each side of the interface, and the same atoms of each slab alone, for up to three pairs of endings. The values are those of the pair with the highest work of separation less the cost of its two cuts, which is the potential's less what the bare slabs gain in DFT.", "check_against_measurements": {"summary": "The works were compared with published values for 30 pairs. The 6 pairs of solid elements, whose values rest on estimated surface energies, were 0.27 J/m² off (root mean square), but the 24 of a metal on a carbide, nitride or boride, mostly measured as liquid drops and then raised by 28% (the median by which the solid metals' calculated surface energies exceed their liquids' measured surface tensions), were 1.3 J/m² too high on average, and their differences hardly beat predicting none (1.15 against 1.26 J/m²). The work functions of 41 faces, nearly all of elements, were 0.31 eV off, and 0.11 eV too low on average. Works between other compounds, and the distance, are unchecked. About a fifth of the library was added after this comparison: most of its magnets, ordered alloys and semimetals, every crystal of over 24 atoms, and those with Pr, Nd or a noble gas.", "properties": {"work of separation": {"bar": "missed, with an error in a change of 1.18 J/m², against a bar of 0.45 and 1.44 for predicting no change", "least_change_taken_as_resolved": "1.45 J/m²"}, "contact potential": {"bar": "missed, with an error in a change of 0.41 eV, against a bar of 0.30 and 0.82 for predicting no change", "least_change_taken_as_resolved": "0.45 eV"}}}, "warnings": ["Nothing tests how far the two crystals would react in time, or whether this interface could be grown. Other faces, endings or oxygen contents can give very different values."], "caution": "Some of these results are doubtful; see the notes after them.", "substrate": {"formula": "YbPd", "space_group": "Pm-3m", "lattice_lengths_A": [3.39, 3.39, 3.39], "face": "(111)", "cells_in_the_ending": 1, "outer_planes_before_relaxing": "Pd, Yb at 1.0 Å, Pd at 2.0 Å, Yb at 2.9 Å", "on_the_relaxed_bare_face": "each element's outermost atom lies at a depth of 0.0 Å for Yb and 1.4 Å for Pd", "bare_work_function_eV": 2.55}, "film": {"formula": "PdCoO2", "space_group": "R-3m", "lattice_lengths_A": [2.817, 2.817, 17.74], "face": "(0001)", "cells_in_the_ending": 1, "outer_planes_before_relaxing": "O, Co at 1.0 Å, O at 1.9 Å", "on_the_relaxed_bare_face": "each element's outermost atom lies at a depth of 0.0 Å for O, 0.9 Å for Co and 3.9 Å for Pd", "note": "The lattice lengths are the unstrained crystal's, and the bare levels the strained film's.", "bare_work_function_eV": 7.88}, "fit": "3 cells of PdCoO₂(0001) on 1 of YbPd(111), with [1-100] along [10-1], in 19.9 Å² and 36 atoms; the film is strained by −1.8% and −1.8% in the plane and +0.9% along its normal", "values": {"work_of_separation_J_per_m2": 4.49, "shortest_distance_across_A": 2.21, "contact_potential_eV": 5.33}, "standard_errors": {"contact_potential_eV": 0.07}, "definitions": {"work_of_separation_J_per_m2": "The energy to part the interface into two relaxed slabs, with the film still strained.", "shortest_distance_across_A": "The shortest distance between an atom of the substrate and one of the film.", "contact_potential_eV": "The film's work function less the substrate's, on the bare faces that join.", "standard_errors": "Rough allowances for tied endings, a field in a slab, charge in r²SCAN's bands or a semimetal's gap on the k-mesh. They aren't statistical, and leave out the method's own error."}, "search": ["the learned potential PET-MAD, with D3's dispersion, relaxed 32 placings of 4 pairs of endings, and has a work of separation of 3.94 J/m² for this one", "YbPd ends, before relaxing and in one cell of its face, in Pd, Yb at 1.0 Å, Pd at 2.0 Å, Yb at 2.9 Å", "PdCoO₂ ends, before relaxing and in one cell of its face, in O, Co at 1.0 Å, O at 1.9 Å", "the potential has no spin, and was given Ca in place of Yb"], "other_endings": ["in the same DFT with YbPd ending in Yb, Pd at 1.0 Å, Yb at 2.0 Å, Pd at 2.9 Å, which ranks 0.01 J/m² behind: contact potential +5.18 eV and work of separation 4.48 J/m², with a bare work function of 2.70 eV for YbPd and O–Yb nearest across (its joined cell's furthest atom, of Yb, moved 0.52 Å)", "in the same DFT with PdCoO₂ ending in Pd, O at 2.0 Å, Co at 3.0 Å, which ranks 1.02 J/m² behind: contact potential +2.08 eV and work of separation 3.44 J/m², with a bare work function of 4.63 eV for PdCoO₂ and Pd–Pd nearest across (its joined cell's furthest atom, of Pd, moved 0.39 Å; less sure, for a rearranged bare slab)", "another pair of endings ties with the first, in this ranking or in the potential's alone, so its values could have come first"], "bonding": "shortest distance across 2.21 Å (O–Yb, the film's atom first); contacts within 1.17 times their covalent radii and 0.7 Å of both atoms' shortest: O–Yb 15.1 per nm² at 2.21 Å", "structure": {"cell_A": [[4.794, 0.0, 0.0], [-2.397, 4.152, 0.0], [0.0, 0.0, 38.4]], "symbols": "Yb Pd Yb Pd Yb Pd Yb Pd Yb Pd Yb Pd Pd O Co O Pd O Co O Pd O Co O Pd O Co O Pd O Co O Pd O Co O", "substrate_atoms": 12, "positions_from_the_learned_potential_A": [[-2.4, 4.15, 7.49], [-0.0, 2.76, 8.73], [2.4, 1.38, 9.67], [-2.4, 4.15, 10.61], [0.0, 2.77, 11.74], [2.4, 1.38, 12.71], [4.79, 0.0, 13.74], [-0.02, 2.76, 14.68], [2.38, 1.38, 16.13], [2.36, 4.15, 16.55], [0.13, 0.01, 19.37], [-0.02, 2.77, 17.35], [3.34, 0.02, 30.91], [3.33, 0.01, 28.83], [1.73, 2.77, 27.87], [2.53, 1.39, 26.89], [2.53, 1.39, 24.9], [2.53, 1.39, 22.92], [-1.46, 2.77, 21.94], [1.73, 2.77, 20.94], [0.94, 1.4, 30.91], [0.93, 1.39, 28.83], [1.73, 0.01, 27.87], [0.13, 2.77, 26.89], [0.13, 2.77, 24.9], [0.13, 2.78, 22.92], [3.32, 0.01, 21.94], [1.73, 0.01, 20.94], [-1.45, 2.79, 30.91], [-1.47, 2.78, 28.83], [-0.67, 1.39, 27.87], [0.13, 0.01, 26.89], [0.13, 0.01, 24.9], [0.13, 0.01, 22.91], [0.93, 1.4, 21.94], [-0.67, 1.39, 20.94]], "relaxed_positions_A": [[-2.4, 4.15, 7.49], [-0.0, 2.76, 8.73], [2.4, 1.38, 9.67], [-2.4, 4.15, 10.61], [0.0, 2.77, 11.74], [2.4, 1.38, 12.71], [4.79, 0.0, 13.71], [-0.0, 2.77, 14.7], [2.41, 1.38, 16.1], [2.41, 4.15, 16.48], [0.12, 0.01, 19.31], [0.03, 2.76, 17.41], [3.33, 0.01, 30.85], [3.32, 0.0, 28.77], [1.72, 2.77, 27.81], [2.52, 1.38, 26.83], [2.52, 1.39, 24.83], [2.52, 1.39, 22.84], [-1.47, 2.77, 21.86], [1.72, 2.77, 20.83], [0.94, 1.4, 30.85], [0.92, 1.39, 28.77], [1.72, 0.0, 27.81], [0.12, 2.77, 26.83], [0.12, 2.77, 24.83], [0.12, 2.77, 22.84], [3.32, 0.01, 21.86], [1.72, 0.01, 20.83], [-1.46, 2.78, 30.85], [-1.47, 2.77, 28.77], [-0.68, 1.38, 27.81], [0.12, 0.0, 26.83], [0.12, 0.0, 24.83], [0.12, 0.01, 22.83], [0.93, 1.4, 21.86], [-0.67, 1.39, 20.84]], "largest_force_eV_per_A": 0.025}, "notes_on_the_results": {"warnings": ["The joined cell has rearranged, moving an atom of Yb in YbPd by 3.1 Å, and another search could end elsewhere.", "Alone, the slab of YbPd has rearranged, moving an atom of Yb by 3.0 Å, much as in the joined cell. Its bare levels are that slab's, and the work is measured against it."]}, "run_times": ["structure search with the learned potential PET-MAD and D3 (36 atoms): 126 s on 16 vCPUs (AMD EPYC).", "r²SCAN+rVV10 relaxation of a slab in our DFT code, 5 runs (12 to 36 atoms): 159 to 2,148 s each on 16 vCPUs (Intel Xeon).", "r²SCAN+rVV10 single point of a slab in our DFT code, 5 runs (12 to 36 atoms): 105 to 689 s each on 16 vCPUs (Intel Xeon).", "r²SCAN+rVV10 relaxation of a slab in our DFT code, 2 runs (24 atoms): 50 to 58 s each on 16 vCPUs (Intel Xeon).", "r²SCAN+rVV10 single point of a slab in our DFT code, 2 runs (24 atoms): 58 to 70 s each on 16 vCPUs (Intel Xeon)."]}